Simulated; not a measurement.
{"formula": "Y4GeO8", "space_group": "Pnma", "property": "point defect", "of": {"defect": "interstitial H"}, "method": {"name": "r²SCAN supercell at one k-point, searched from several starting structures in PBEsol, corrected for its size, and set against HSE06's band edges", "program": "VASP 6.6.1, with our DFT code for the band edges and the permittivity, and pydefect 0.10.1 for the correction", "known_error": "Hydrogen's levels were 0.07 eV from measured ones on average in eight semiconductors, though in wide gaps it came out deep where a shallow state is also seen; formation energies were 0.5 eV off for Schottky and Frenkel pairs, nearly all in halides, and a like calculation of neutral oxygen vacancies was 0.8 eV off."}, "notes": ["Charges from +1 to −1 were calculated, in a supercell of 104 atoms whose images lie 8.9 Å apart. There, at one mean-value k-point, away from Γ, VASP relaxed eleven defect structures with PBEsol, and then, with r²SCAN, the best at each charge that the defect held. A relaxation stops, often at its first step in the second functional, once it is predicted to gain under 4 meV more in the first or 8 meV in the second, and that gain is counted. One that runs out of steps may have up to 50 meV left. The size correction (after Kumagai and Oba) uses a static permittivity of 11.3 to 15.3 by axis.", "Only its likeliest places were calculated, so a lower one may have been missed. Only the nearest neighbours are listed, so longer bonds may be left out. HSE06 often makes so wide a gap too narrow, by a few tenths of an eV or, in the widest, by over 2 eV, so levels may lie further from one edge or both than is given, and one just inside the true gap may be missed. The edges' error also passes into the formation energies of charged states, and of those with a shallow or localised carrier.", "The remaining notes are on the crystal's structure and ground state.", "The gap in r²SCAN is typically 20 to 30% too narrow, by our tests."], "structure": {"cell": {"a": 18.201, "b": 7.098, "c": 5.438}, "sites": [["Y", "4c", 0.0202, 0.25, 0.0251], ["Y", "4c", 0.2157, 0.25, 0.0289], ["Y", "8d", 0.0975, 0.0067, 0.531], ["Ge", "4c", 0.3205, 0.25, 0.491], ["O", "4c", 0.1215, 0.25, 0.2767], ["O", "4c", 0.1214, 0.25, 0.7764], ["O", "4c", 0.3356, 0.25, 0.8132], ["O", "4c", 0.4016, 0.25, 0.3114], ["O", "8d", 0.0095, 0.5258, 0.2575], ["O", "8d", 0.2261, 0.5557, 0.8645]], "relaxed_in": "r²SCAN", "starting_structure": "a guess, made by putting other elements into another crystal's structure, and relaxing or resizing it with learned potentials"}, "values": {"host_band_gap_eV": 5.0, "stable_charges": [1, -1], "transition_levels": [{"charges": "+1/-1", "above_valence_band_eV": 2.99, "below_conduction_band_eV": 2.01}], "formation_energy_with_fermi_level_at_valence_band_top_eV": {"+1": -1.45, "-1": 4.53}, "formation_energy_with_fermi_level_in_mid_gap_eV": 1.05, "growth_for_these_energies": {"favours_the_defect": "most", "chemical_potentials_from_elements_at_0_K_eV": {"H": -0.71}, "in_equilibrium_with": ["H₂ gas at 1000 K and 1 bar"]}}, "ground_state": {"method": "r²SCAN", "program": "our DFT code", "energy_above_hull_meV_per_atom": 0, "magnetic_order": "none"}, "notes_on_the_results": {"notes": ["Aligned by the mean electrostatic potential, HSE06's valence-band top lies 0.72 eV below r²SCAN's, and its conduction-band bottom 0.29 eV above r²SCAN's, whose gap is 3.99 eV with the supercell's settings. Unless it is said below, a deep level stays put while those edges move, so its depth changes by that edge's shift.", "The level (+1/−1) takes more than one electron at once (negative U), and there the charge 0 lies 0.43 eV higher with its electron self-trapped (and its self-interaction taken out).", "At a charge of +1, it has 1 O at 0.98 Å. At a charge of −1, it has 1 Ge at 1.55 Å and 1 Y at 2.19 Å.", "The following capture's numbers are only for information, and aren't settled, since one of its two states is never stable. At a charge of 0 the defect can capture a hole from the valence-band top, which frees 3.43 eV. The atoms then move, by 6.8 amu^½ Å in mass-weighted distance, and give 1.67 eV to phonons, so the emission peaks at 1.75 eV. Of that relaxation, 0.17 eV is the correction for the cell's size, mostly for the ions' polarisation beyond it. The motion and its forces are only those within the cell. By the forces that set off that motion, the phonons' mean energy is 57 meV, and so the Huang–Rhys factor is 29. That makes the band 0.73 eV wide at half its height in the cold, and 0.81 eV at 300 K. The two states' parabolas cross 0.46 eV up, which is the classical barrier to capture without light. Any error in HSE06's gap passes into these energies. This capture is at the level (+1/0), 3.43 eV above the valence-band top and 1.58 eV below the conduction-band bottom. That isn't among the levels above, since the state at a charge of 0 misses being stable by 0.43 eV where it comes nearest. In that state the electron traps itself. 32% of its orbital is on one Ge, with 55% in all on four O nearby. The Ge's 4 bonds to O, of 1.77 to 1.81 Å, lengthen by between 0.05 and 0.41 Å. Farther out, one H at 3.16 Å moves most, by 1.25 Å outwards.", "With the Fermi level at the valence-band top, the formation energy is 1.98 eV at a charge of 0. By these runs that charge is never stable.", "H₂ is taken as no richer than at 1000 K and 1 bar, and all else is at 0 K. Steam and hydrogen's other gaseous compounds are counted only as solids at 0 K, so in a crystal that hydrogen reduces easily the true formation energy is higher. With the Fermi level less than 1.45 eV above the valence-band top, or less than 0.47 eV below the conduction-band bottom, its energy is below zero, so it would form until it had pushed the Fermi level back."]}, "run_times": {"this_property": ["Our DFT code, r²SCAN single point (52 atoms, 16 k-points): 28 s on 4 vCPUs (Intel Xeon).", "Our DFT code, HSE06 single point with band energies (52 atoms, 12 k-points, bands at 1 k-point): 2.0 min on 32 vCPUs (AMD EPYC).", "Our DFT code, r²SCAN single point with band energies (52 atoms, 24 k-points, bands at 4 k-points): 14 s on 16 vCPUs (AMD EPYC).", "Our DFT code, r²SCAN DFPT Γ-point phonons, permittivity and Born charges with their ground state (52 atoms, 16 k-points, further k-points of its own for the field's response): 5.3 min on 16 vCPUs (Intel Xeon).", "pydefect, finite-size charge corrections, 18 runs: 2 to 10 s each on 4 vCPUs (AMD EPYC), summing to 67 s.", "Its runs, timed or not, include those on the perfect crystal, and any on an element, but not those behind its hull of competing phases."]}}